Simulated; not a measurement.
{"formula": "SeS2", "space_group": "C2", "property": "dielectric response", "method": {"name": "r²SCAN perturbation theory for the field, and r²SCAN+rVV10 finite displacements for the vibrations, at 0 K", "program": "dft", "known_error": "In our tests against measurements, in r²SCAN, electronic permittivities of main-group and closed-shell compounds were typically 4% too high (65 crystals), and static ones under 20 were 4% off (85, mostly measured at room temperature)."}, "notes": ["In our tests on crystals that have gaps under 1.5 eV and no Pb or Bi, the electronic permittivity was up to 40% off.", "The indices and the reflectance, at normal incidence, hold well below the gap and above the vibrations, and the polarisability is by Clausius and Mossotti's relation. A single permittivity is a mean over directions, and the single index and the reflectance follow from the mean electronic permittivity. The principal indices are listed lowest first, and the birefringence is their spread.", "Tensors have x along a and y in the plane of a and b, and a Born tensor is that of the atom at its site's listed position, with a row for each direction of the field.", "The listed frequencies are harmonic, at Γ and transverse, with each degenerate set given once. Stability away from Γ wasn't calculated.", "The static permittivity is for a cell that keeps its shape, so it leaves out any part from a piezoelectric strain.", "The remaining notes are on the crystal's structure and ground state.", "Another structure of this formula, one from Alexandria in space group P1, lies 19 meV per atom below the crystal.", "The gap in r²SCAN+rVV10 is typically 20 to 30% too narrow, by our tests."], "structure": {"cell": {"a": 5.325, "b": 7.829, "c": 4.545, "beta": 121.3}, "sites": [["Se", "2a", 0, 0, 0], ["S", "4c", 0.1609, 0.8219, 0.4402]], "relaxed_in": "r²SCAN+rVV10", "starting_structure": "a calculated one from the Alexandria database"}, "values": {"static_permittivity": 6.05, "electronic_permittivity": 5.95, "ionic_permittivity": 0.1, "refractive_index": 2.44, "principal_refractive_indices": [2.002, 2.11, 3.063], "birefringence": 1.06, "reflectance_below_the_gap": 0.175, "electronic_polarisability_Å3_per_formula_unit": 12.0, "static_permittivity_tensor": [[5.26, 0, -2.19], [0, 4.49, 0], [-2.19, 0, 8.39]], "electronic_permittivity_tensor": [[5.22, 0, -2.25], [0, 4.45, 0], [-2.25, 0, 8.17]], "born_charges_e": [{"site": "Se", "mean": 0.27, "tensor": [[0.01, 0, 0.06], [0, 0.09, 0], [0.06, 0, 0.69]]}, {"site": "S", "mean": -0.13, "tensor": [[-0.01, -0.05, -0.03], [0.37, -0.05, -0.19], [-0.03, 0.22, -0.35]]}], "infrared_active_frequencies_cm-1": [56, 190, 192, 314, 387, 460], "permittivity_that_each_adds": [0.05, 0.0, 0.0, 0.03, 0.0, 0.01], "other_optical_frequencies_cm-1": [], "highest_polar_longitudinal_frequency_cm-1": 461}, "ground_state": {"method": "r²SCAN+rVV10", "program": "dft", "energy_above_hull_meV_per_atom": 65, "magnetic_order": "none"}, "notes_on_the_results": {"notes": ["Of the 0.10 that the ions add to the mean permittivity, 0.05 comes from the vibration at 56 cm⁻¹ (kinetic energy 69% S and 31% Se), 0.03 from that at 314 cm⁻¹ (64% S and 36% Se) and 0.01 from that at 460 cm⁻¹ (96% S). The polar vibrations' mean frequency, weighted by what each adds and taken over inverse squares, is 77 cm⁻¹.", "The lowest optical vibration's kinetic energy is 69% S and 31% Se, and the highest one's 96% S."]}, "run_times": {"this_property": ["r²SCAN+rVV10 finite-difference Γ-point phonons with their ground state (3 atoms, 180 k-points): 15 s on 16 vCPUs (AMD EPYC).", "r²SCAN DFPT permittivity and Born charges with their ground state (3 atoms, 180 k-points, 600-point k-mesh for the density and further k-points of its own for the field's response): 60 s on 4 vCPUs (AMD EPYC).", "Together these used 8.0 vCPU-minutes."]}}